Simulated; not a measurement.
{"formula": "NaLuS2", "space_group": "R-3m", "property": "relaxed structure and ground state", "method": {"name": "vdW-DF2", "program": "VASP 6.6.1", "in_general": "The crystal is relaxed with density functional theory in VASP, a plane-wave PAW code, using vdW-DF2, a nonlocal van der Waals functional, with spin. DFT starts from a learned potential's guess (PET-MAD or PET-OMat) where that lies near the starting structure, and from the starting structure too where the guess goes far. A few collinear magnetic orders are tried wherever a moment survives, and the relaxation keeps the starting symmetry unless such an order lowers it. All this is at 0 K, for perfectly ordered crystals, without zero-point energy, spin–orbit coupling or a Hubbard U. VASP gives the energies, forces and stresses, and our own optimiser moves the atoms and the cell, with the stress corrected for the finite cutoff."}, "values": {"volume_Å3_per_atom": 22.92, "density_g_per_cm3": 4.75, "formation_energy_eV_per_atom": -2.009, "band_gap_eV": 2.47, "least_direct_gap_eV": 3.33, "magnetic_order": "none"}, "structure": {"cell": {"a": 3.974, "c": 20.11}, "sites": [["Na", "3a", 0, 0, 0], ["Lu", "3b", 0, 0, 0.5], ["S", "6c", 0, 0, 0.2419]], "relaxed_in": "vdW-DF2", "starting_structure": "a measured one from the Crystallography Open Database", "before_relaxation": {"space_group": "R-3m", "cell": {"a": 3.891, "c": 19.85}, "sites": [["Na", "3a", 0, 0, 0], ["Lu", "3b", 0, 0, 0.5], ["S", "6c", 0, 0, 0.2415]]}}, "measured": ["Measured at 300 K: a = 3.891 Å and c = 19.850 Å (Fábry et al., Acta Crystallographica C, 2014; COD 2019541). The relaxed volume is 5.7% larger. In the measured cell, the relaxed fractional coordinates put every atom within 0.01 Å of its measured place."], "notes_on_the_results": {"notes": ["Relaxed NaLuS₂: space group R-3m, 4 atoms in the primitive cell, 22.92 Å³ per atom, 4.75 g/cm³", "Neighbours: Na has 6 S at 2.94 Å [NaS₆ octahedron, angles 85 to 95°]. Lu has 6 S at 2.75 Å [LuS₆ octahedron]. S has 3 Lu at 2.75 Å and 3 Na at 2.94 Å. The shortest Na–Na distance is 3.97 Å and Lu–Lu 3.97 Å.", "Formation energy: −2.009 eV per atom, from bcc Na (space group Im-3m), hcp Lu (space group P6_3/mmc) and orthorhombic S₈ (space group Fddd).", "Magnetism: no moments survive from a start with parallel spins.", "Band gap (vdW-DF2): 2.47 eV, indirect, from Γ to the zone-boundary point k = (0, 0.5, 1). The least direct gap is 3.33 eV, at the zone-boundary point k = (0, 0.5, 1). Here k is in the reciprocal axes of the conventional cell."]}, "run_times": {"this_calculation": ["VASP, vdW-DF2 single point, 2 runs (4 atoms): 18 s (64 k-points, spin-polarised, light settings) and 36 s (256 k-points) on 16 vCPUs (Intel Xeon).", "The learned potential PET-OMat, finite-difference Hessian to precondition DFT's relaxation (4 atoms): 12 s on 4 vCPUs (AMD EPYC).", "VASP, vdW-DF2 relaxation (4 atoms, 64 k-points, 3 steps): 48 s on 16 vCPUs (Intel Xeon).", "VASP, vdW-DF2 single point with band energies (4 atoms, 108 k-points, bands at 118 k-points): 42 s on 16 vCPUs (Intel Xeon).", "Together these used 39 vCPU-minutes."]}}